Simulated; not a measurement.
{"formula": "C14H14ClNO2S", "space_group": "P-1", "property": "electric field gradients and quadrupole couplings", "method": {"name": "r²SCAN+rVV10", "program": "dft", "known_error": "In our tests on 74 crystals, 83 quadrupole couplings of various elements lay typically 10% from the measured ones, and within 25% four times in five, though small ones can be far off."}, "notes": ["The gradients are for atoms at rest. Vzz is the tensor's principal value of largest size. A coupling is the size of eQVzz/h, for the isotope's tabulated quadrupole moment Q (Stone, IAEA, INDC(NDS)-0833, 2021). A site's number counts its element's sites in the structure's order.", "Our tests had no ²H, and no ¹⁴N in a molecule. Where water or a CH₃, NH₃ or NH₄ group turns, a measured coupling is an average, and can be far smaller.", "The remaining notes are on the crystal's structure and ground state.", "In a crystal of molecules, the gap in r²SCAN+rVV10 was typically 35 to 45% narrower than by G₀W₀ in our tests."], "structure": {"cell": {"a": 7.976, "b": 8.023, "c": 10.614, "alpha": 94.77, "beta": 95.67, "gamma": 107.34}, "sites": [["C", "2i", 0.0555, 0.2874, 0.0469], ["C", "2i", 0.0701, 0.4552, 0.2453], ["C", "2i", 0.1114, 0.5688, 0.7784], ["C", "2i", 0.1249, 0.7377, 0.9774], ["C", "2i", 0.1561, 0.3851, 0.1576], ["C", "2i", 0.2132, 0.6657, 0.8915], ["C", "2i", 0.2266, 0.9822, 0.6531], ["C", "2i", 0.2583, 0.0885, 0.3481], ["C", "2i", 0.2738, 0.9251, 0.3074], ["C", "2i", 0.4054, 0.9576, 0.651], ["C", "2i", 0.4072, 0.6954, 0.9275], ["C", "2i", 0.4245, 0.7944, 0.6097], ["C", "2i", 0.4093, 0.2283, 0.3914], ["C", "2i", 0.4402, 0.9026, 0.309], ["H", "2i", 0.1455, 0.5279, 0.3338], ["H", "2i", 0.1418, 0.9329, 0.5621], ["H", "2i", 0.1292, 0.1063, 0.3492], ["H", "2i", 0.1574, 0.9126, 0.7265], ["H", "2i", 0.164, 0.6764, 0.5241], ["H", "2i", 0.1553, 0.8151, 0.2767], ["H", "2i", 0.1991, 0.8153, 0.0647], ["H", "2i", 0.2397, 0.1211, 0.6727], ["H", "2i", 0.2969, 0.4044, 0.1764], ["H", "2i", 0.4004, 0.3556, 0.4268], ["H", "2i", 0.4335, 0.5704, 0.9352], ["H", "2i", 0.4521, 0.777, 0.0191], ["H", "2i", 0.4528, 0.7744, 0.2795], ["H", "2i", 0.4868, 0.76, 0.8572], ["O", "2i", 0.0675, 0.3522, 0.5723], ["O", "2i", 0.3621, 0.446, 0.7045], ["N", "2i", 0.2721, 0.6472, 0.5643], ["S", "2i", 0.2075, 0.4865, 0.6533], ["Cl", "2i", 0.1548, 0.1934, 0.9352]], "relaxed_in": "r²SCAN+rVV10", "starting_structure": "a measured one from the Crystallography Open Database"}, "values": {"sites": {"C1": {"Vzz_1e21_V_per_m2": -3.77, "asymmetry": 0.43}, "C2": {"Vzz_1e21_V_per_m2": 3.11, "asymmetry": 0.23}, "C3": {"Vzz_1e21_V_per_m2": -1.86, "asymmetry": 0.39}, "C4": {"Vzz_1e21_V_per_m2": 2.37, "asymmetry": 0.12}, "C5": {"Vzz_1e21_V_per_m2": 2.46, "asymmetry": 0.21}, "C6": {"Vzz_1e21_V_per_m2": 3.1, "asymmetry": 0.18}, "C7": {"Vzz_1e21_V_per_m2": 0.85, "asymmetry": 0.72}, "C8": {"Vzz_1e21_V_per_m2": 2.93, "asymmetry": 0.09}, "C9": {"Vzz_1e21_V_per_m2": 2.94, "asymmetry": 0.11}, "C10": {"Vzz_1e21_V_per_m2": 2.67, "asymmetry": 0.31}, "C11": {"Vzz_1e21_V_per_m2": 1.15, "asymmetry": 0.29}, "C12": {"Vzz_1e21_V_per_m2": -2.88, "asymmetry": 0.42}, "C13": {"Vzz_1e21_V_per_m2": 2.76, "asymmetry": 0.26}, "C14": {"Vzz_1e21_V_per_m2": 2.76, "asymmetry": 0.19}, "H1": {"Vzz_1e21_V_per_m2": 2.83, "asymmetry": 0.06, "isotope": "2H", "quadrupole_coupling_size_MHz": 0.195, "highest_NQR_line_MHz": 0.15}, "H2": {"Vzz_1e21_V_per_m2": 2.75, "asymmetry": 0.04, "isotope": "2H", "quadrupole_coupling_size_MHz": 0.19, "highest_NQR_line_MHz": 0.145}, "H3": {"Vzz_1e21_V_per_m2": 2.92, "asymmetry": 0.06, "isotope": "2H", "quadrupole_coupling_size_MHz": 0.202, "highest_NQR_line_MHz": 0.154}, "H4": {"Vzz_1e21_V_per_m2": 2.76, "asymmetry": 0.03, "isotope": "2H", "quadrupole_coupling_size_MHz": 0.191, "highest_NQR_line_MHz": 0.145}, "H5": {"Vzz_1e21_V_per_m2": 3.17, "asymmetry": 0.18, "isotope": "2H", "quadrupole_coupling_size_MHz": 0.219, "highest_NQR_line_MHz": 0.174}, "H6": {"Vzz_1e21_V_per_m2": 2.89, "asymmetry": 0.06, "isotope": "2H", "quadrupole_coupling_size_MHz": 0.199, "highest_NQR_line_MHz": 0.152}, "H7": {"Vzz_1e21_V_per_m2": 2.83, "asymmetry": 0.08, "isotope": "2H", "quadrupole_coupling_size_MHz": 0.196, "highest_NQR_line_MHz": 0.151}, "H8": {"Vzz_1e21_V_per_m2": 2.78, "asymmetry": 0.04, "isotope": "2H", "quadrupole_coupling_size_MHz": 0.192, "highest_NQR_line_MHz": 0.146}, "H9": {"Vzz_1e21_V_per_m2": 2.84, "asymmetry": 0.07, "isotope": "2H", "quadrupole_coupling_size_MHz": 0.196, "highest_NQR_line_MHz": 0.151}, "H10": {"Vzz_1e21_V_per_m2": 2.88, "asymmetry": 0.07, "isotope": "2H", "quadrupole_coupling_size_MHz": 0.199, "highest_NQR_line_MHz": 0.153}, "H11": {"Vzz_1e21_V_per_m2": 2.81, "asymmetry": 0.03, "isotope": "2H", "quadrupole_coupling_size_MHz": 0.194, "highest_NQR_line_MHz": 0.147}, "H12": {"Vzz_1e21_V_per_m2": 2.8, "asymmetry": 0.05, "isotope": "2H", "quadrupole_coupling_size_MHz": 0.194, "highest_NQR_line_MHz": 0.148}, "H13": {"Vzz_1e21_V_per_m2": 2.82, "asymmetry": 0.07, "isotope": "2H", "quadrupole_coupling_size_MHz": 0.195, "highest_NQR_line_MHz": 0.15}, "H14": {"Vzz_1e21_V_per_m2": 2.77, "asymmetry": 0.04, "isotope": "2H", "quadrupole_coupling_size_MHz": 0.191, "highest_NQR_line_MHz": 0.145}, "O1": {"Vzz_1e21_V_per_m2": 12.1, "asymmetry": 0.18, "isotope": "17O", "quadrupole_coupling_size_MHz": 7.47, "highest_NQR_line_MHz": 2.23}, "O2": {"Vzz_1e21_V_per_m2": 11.7, "asymmetry": 0.18, "isotope": "17O", "quadrupole_coupling_size_MHz": 7.23, "highest_NQR_line_MHz": 2.16}, "N": {"Vzz_1e21_V_per_m2": -9.66, "asymmetry": 0.33, "isotope": "14N", "quadrupole_coupling_size_MHz": 4.77, "highest_NQR_line_MHz": 3.97}, "S": {"Vzz_1e21_V_per_m2": 3.57, "asymmetry": 0.26, "isotope": "33S", "quadrupole_coupling_size_MHz": 5.99, "highest_NQR_line_MHz": 3.03}, "Cl": {"Vzz_1e21_V_per_m2": 35.0, "asymmetry": 0.15, "Vzz_axis": "towards a neighbouring C", "isotope": "35Cl", "quadrupole_coupling_size_MHz": 69.0, "highest_NQR_line_MHz": 34.6}}}, "ground_state": {"method": "r²SCAN+rVV10", "program": "dft", "energy_above_hull_meV_per_atom": 224, "magnetic_order": "none"}, "notes_on_the_results": {"notes": ["By Löwdin's projections, Cl's p orbital along the axis of Vzz holds 1.27 electrons, and the two across it 1.93 each on average. These counts move charge from anions to cations, so they compare only between sites with like neighbours, and to about 0.03 electron. In our tests such counts followed large changes of a gradient, but not always those of about 10%.", "The remaining notes are on the crystal's structure and ground state.", "Its volume ends 7% smaller than in the measured structure from which it began. The calculation leaves out thermal and zero-point expansion."]}, "run_times": {"this_property": ["r²SCAN+rVV10 single point with electric field gradients (66 atoms, 64 k-points): 26 s on 16 vCPUs (AMD EPYC).", "r²SCAN+rVV10 single point (66 atoms, 64 k-points): 45 s on 16 vCPUs (AMD EPYC).", "Together these used 19 vCPU-minutes."]}}